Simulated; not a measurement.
{"formula": "C8H18N3OP", "space_group": "P-1", "property": "band gap under pressure", "method": {"name": "r²SCAN+rVV10, from cells of slightly less and more volume with the shape and atoms relaxed, at 0 K", "program": "dft", "known_error": "In our tests of r²SCAN on nine mostly stiff crystals without moments, the gap's dE/d ln V was on average 1.0 eV from the measured one and its dE/dP 7 meV per GPa, though a soft crystal's error per GPa can be many times that."}, "notes": ["Its molecules, chains or layers are only weakly bound to one another, so the modulus, and any slope per GPa, is rough.", "The remaining notes are on the crystal's structure and ground state.", "In a crystal of molecules, the gap in r²SCAN+rVV10 was typically 35 to 45% narrower than by G₀W₀ in our tests."], "structure": {"cell": {"a": 5.212, "b": 9.413, "c": 11.147, "alpha": 95.77, "beta": 96.79, "gamma": 102.12}, "sites": [["C", "2i", 0.0406, 0.3108, 0.4649], ["C", "2i", 0.091, 0.4449, 0.8171], ["C", "2i", 0.1824, 0.2248, 0.3844], ["C", "2i", 0.2098, 0.3181, 0.8485], ["C", "2i", 0.2516, 0.3053, 0.9827], ["C", "2i", 0.2759, 0.098, 0.4292], ["C", "2i", 0.3323, 0.3112, 0.298], ["C", "2i", 0.3843, 0.2619, 0.7675], ["H", "2i", 0.0519, 0.4434, 0.7187], ["H", "2i", 0.0477, 0.7548, 0.4688], ["H", "2i", 0.0966, 0.5623, 0.1466], ["H", "2i", 0.0613, 0.2776, 0.0166], ["H", "2i", 0.1152, 0.6536, 0.5906], ["H", "2i", 0.179, 0.4088, 0.514], ["H", "2i", 0.1956, 0.349, 0.2333], ["H", "2i", 0.2223, 0.5498, 0.8568], ["H", "2i", 0.2198, 0.9593, 0.9665], ["H", "2i", 0.2457, 0.0705, 0.5195], ["H", "2i", 0.361, 0.4104, 0.033], ["H", "2i", 0.4101, 0.9624, 0.8531], ["H", "2i", 0.3614, 0.2221, 1.0036], ["H", "2i", 0.4438, 0.2466, 0.2469], ["H", "2i", 0.4472, 0.0702, 0.3937], ["H", "2i", 0.4305, 0.3147, 0.6879], ["H", "2i", 0.4704, 0.408, 0.3491], ["H", "2i", 0.4649, 0.7902, 0.192], ["P", "2i", 0.0038, 0.016, 0.7962], ["O", "2i", 0.234, 0.9867, 0.1407], ["N", "2i", 0.0315, 0.0745, 0.3424], ["N", "2i", 0.107, 0.185, 0.7611], ["N", "2i", 0.2214, 0.9462, 0.8744]], "relaxed_in": "r²SCAN+rVV10", "starting_structure": "a measured one from the Crystallography Open Database"}, "values": {"gap_slope_with_pressure_meV_per_GPa": 297, "gap_slope_with_log_volume_eV": -3.36, "least_direct_gap_slope_with_log_volume_eV": -3.43, "hydrostatic_bulk_modulus_GPa": 11.3}, "ground_state": {"method": "r²SCAN+rVV10", "program": "dft", "energy_above_hull_meV_per_atom": 145, "band_gap_eV": 5.48, "magnetic_order": "none"}, "notes_on_the_results": {"notes": ["With 2% less and more volume (steps of 0.02 in ln V), and the shape and atoms relaxed, the pressure changes by +0.25 and −0.20 GPa, which is a bulk modulus of 11.3 GPa. Each 1% of volume changes a by 0.26%, b by 0.42% and c by 0.29%, and the angles too.", "The r²SCAN+rVV10 gap changes by +68 meV when squeezed and by −66 meV when stretched, so dE/d ln V is −3.36 eV and dE/dP is 297.2 meV per GPa.", "The least direct gap changes by +70 meV when squeezed and by −68 meV when stretched, so its dE/d ln V is −3.43 eV and its dE/dP is 303.8 meV per GPa.", "The remaining notes are on the crystal's structure and ground state.", "Its volume ends 8% smaller than in the measured structure from which it began. The calculation leaves out thermal and zero-point expansion."]}, "run_times": {"this_property": ["r²SCAN+rVV10 relaxation in a fixed cell, 11 runs (62 atoms, 84 k-points): from 21 s (2 steps) to 59 s (8 steps) on 16 vCPUs, summing to 8.0 min.", "r²SCAN+rVV10 single point with band energies, 3 runs (62 atoms, 20 k-points): from 12 s (bands at 47 k-points) to 26 s (bands at 50 k-points) on 16 vCPUs, summing to 50 s.", "Together these used 2.4 vCPU-hours."]}}